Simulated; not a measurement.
{"formula": "Ag3CuO2", "space_group": "R-3m", "property": "elastic stiffness", "method": {"name": "r²SCAN, from the stresses under strains of about 1% with the atoms relaxed, at 0 K", "program": "dft", "known_error": "In our tests of r²SCAN on semiconductors and insulators without moments, the bulk modulus was typically 6% from the measured one (167 crystals), and the shear modulus 4%, mostly too high (57). The strained cells have tetrahedra with Blöchl's correction."}, "notes": ["The constants are the independent ones, in Voigt's notation, with x along a and y in the plane of a and b.", "The remaining notes are on the crystal's structure and ground state.", "r²SCAN binds monovalent Cu in oxides too weakly against divalent Cu and the metal, by about 0.1 eV for each Cu atom in our test against measurement. So it makes Cu₂O unstable against CuO and Cu, though the real one is stable.", "r²SCAN puts Cu's and Ag's filled d levels too high, so such a compound's gap is typically 0.8 to 1.5 eV too narrow, and can close."], "structure": {"cell": {"a": 6.984, "c": 7.057}, "sites": [["Ag", "9d", 0.5, 0, 0.5], ["Cu", "3b", 0, 0, 0.5], ["O", "6c", 0, 0, 0.2455]], "relaxed_in": "r²SCAN", "starting_structure": "a calculated one from the Open Quantum Materials Database"}, "values": {"bulk_modulus_GPa": null, "shear_modulus_GPa": null, "young_modulus_GPa": null, "poisson_ratio": null, "elastically_stable": null, "elastic_constants_GPa": {"C11": 99.6, "C12": 99.6, "C13": 77.2, "C33": 82.4, "C44": 5.8, "C14": -1.4}, "density_g_per_cm3": 7.0}, "ground_state": {"method": "r²SCAN", "program": "dft", "energy_above_hull_meV_per_atom": 84, "magnetic_order": "none"}, "notes_on_the_results": {"notes": ["No moduli are given, since a strain in the proportions ε₅ = 0.2, ε₆ = 1 costs too little to tell whether the crystal is mechanically stable."]}, "run_times": {"this_property": ["r²SCAN relaxation in a fixed cell for the elastic constants, 4 runs (6 atoms, 15×15×15 k-mesh): from 26 s (3 steps) to 28 s (4 steps) on 16 vCPUs (AMD EPYC), summing to 1.8 min."]}}